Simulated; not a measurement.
{"formula": "Sb", "space_group": "R-3m", "property": "the elastic constants, and the bulk, shear and Young's moduli", "method": {"name": "small strains, starting from the crystal as relaxed in PBEsol", "program": "our DFT code", "run_in": "PBEsol", "as_run": ["Our DFT code strained the relaxed crystal, in PBEsol."], "by_quantity": ["bulk modulus: PBEsol, Hill's mean"], "in_general": "The cell is strained slightly along each independent direction, its atoms are relaxed, and the elastic constants are read from the stresses, in the ground state's own method and magnetic order. The moduli are Hill's means for a dense polycrystal at 0 K. They say how a perfect crystal gives at first, and nothing of when it yields or breaks. Our DFT code, VASP or ABINIT gives the forces and stresses, and our own scripts fit the constants to them. Outside our DFT code they also relax the atoms, and they correct VASP's stress for its cutoff."}, "notes": ["Our DFT code strained the relaxed crystal, in PBEsol."], "caution": "Some of these results are doubtful; see the notes after them.", "structure": {"cell": {"a": 4.321, "c": 11.055}, "sites": [["Sb", "6c", 0, 0, 0.2359]], "relaxed_in": "PBEsol", "starting_structure": "a measured one from the Crystallography Open Database"}, "values": {"bulk_modulus_in_GPa": 45, "shear_modulus_in_GPa": 31, "Young's_modulus_in_GPa": 76}, "notes_on_the_results": {"notes": ["Elastic constants in GPa (atoms relaxed under strains of about 2%, x along a and y in the plane of a and b): C₁₁ = 105, C₁₂ = 25.4, C₁₃ = 27.8, C₃₃ = 53.9, C₄₄ = 42.7, C₁₄ = −24.2.", "A polycrystal, by Hill's mean: bulk modulus 45.3 GPa, shear modulus 31.2 GPa, Young's modulus 76.1 GPa, Poisson's ratio 0.22. The crystal is so anisotropic that the mean is only a rough guide, since Reuss's and Voigt's bounds put the shear modulus between 25.1 and 37.3 GPa."]}, "run_times": {"this_calculation": ["Our DFT code, PBEsol relaxation in a fixed cell for the elastic constants, 4 runs (2 atoms, 19×19×19 k-mesh): from 16 s to 37 s (both of those: 4 steps) on 16 vCPUs, summing to 1.8 min."]}}